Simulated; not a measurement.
{"formula": "Sc2MgRh3", "space_group": "P-3m1", "property": "optical response and colour of a metal", "method": {"name": "r²SCAN", "program": "dft", "known_error": "In our tests on 21 metals, its reflectance near 633 nm missed the measured one by 4 percentage points in the median, but by 19 to 28 in copper, TiN and AuAl₂, and in an earlier test by 38 in VN."}, "notes": ["The spectrum is that of independent particles, without local fields or spin–orbit coupling. The free electrons' damping isn't calculated, but taken as 0.1 eV. The transitions between bands are smeared by 0.1 eV, and their lifetimes, which would smooth peaks and dips, are left out.", "A reflectance is a flat surface's at normal incidence, and the colour is that of its mirror reflection in daylight. They and ε are means over polarisations. The film is free-standing and has that mean ε, and the sunlight is AM1.5G. The sphere is far smaller than the wavelength, and a value for a range is a mean over photon energy. The dip is the lowest clear local minimum from 390 to 750 nm, and its place is only rough.", "The lowest plasmon is taken as the first energy at which ε₁ rises through zero with an ε₂ under 2, or under 5 if that zero is sharp. The strongest peak of energy loss can lie far higher. Over 8 eV ε₁ often grazes zero, so the plasmon can be many eV wide, and another zero could have counted. Its energy hasn't been tested against measurement."], "caution": "The crystal's structure or ground state is in some doubt; see the notes after the results.", "values": {"unscreened_plasma_energy_of_free_electrons_eV": 4.68, "least_unscreened_plasma_energy_over_polarisations_eV": 4.41, "polarisation_of_plasmon_and_onset": "none, as they are those of the mean ε", "lowest_plasmon_eV": 10.39, "interband_onset_eV": null, "reflectance_percent": {"450 nm": 37, "550 nm": 52, "633 nm": 58, "650 nm": 60}, "permittivity_at_633_nm": {"ε1": -5.9, "ε2": 13}, "dip_in_reflectance": {"wavelength_nm": 390, "reflectance_percent": 32}, "interband_ε2": {"0.5 eV": 52, "0.75 eV": 43, "1 eV": 46, "1.25 eV": 32, "1.5 eV": 20, "2 eV": 13, "3 eV": 7.8, "5 eV": 13}, "plasmonic_quality_−ε1/ε2_at_633_nm": 0.45, "colour_CIELAB": {"L*": 77, "a*": 1, "b*": 15, "C*": 15}, "sunlight_absorbed_by_an_opaque_piece_percent": 39, "daylight_through_a_10_nm_film_percent": 37, "width_of_hyperbolic_range_eV": 0.0, "absorption_of_a_small_sphere_in_water_um2_per_um3": {"400 to 700 nm": 23, "700 to 1350 nm": 4.9}, "mean_interband_ε2_from_800_to_2500_nm": 39}, "structure": {"cell": {"a": 4.483, "c": 10.973}, "sites": [["Sc", "1a", 0, 0, 0], ["Sc", "1b", 0, 0, 0.5], ["Sc", "2d", "1/3", "2/3", 0.1754], ["Mg", "2d", "1/3", "2/3", 0.665], ["Rh", "2c", 0, 0, 0.2492], ["Rh", "2d", "1/3", "2/3", 0.4181], ["Rh", "2d", "1/3", "2/3", 0.9176]], "relaxed_in": "r²SCAN", "starting_structure": "a calculated one from the Alexandria database"}, "ground_state": {"method": "r²SCAN", "program": "dft", "energy_above_hull_meV_per_atom": 6, "magnetic_order": "none"}, "notes_on_the_results": {"notes": ["The free electrons' plasma energy is 4.68 eV (4.8 across c and 4.4 along c). The mean ε₁ first rises through zero at 2.66 eV, but with an ε₂ of 8.4 that is too damped to count as a plasmon. The lowest zero that is sharp, or has little loss, is the plasmon at 10.39 eV.", "Up to 8 eV, the mean ε₂ of the transitions between bands has a local peak of 17 at 4.5 eV. It is already over 1 at 0.3 eV, the lowest energy that is looked at, so no onset is given. A clear window, in which it stays under 1 just above the plasmon, is looked for only where the plasmon lies under 5 eV.", "Between 0.5 and 5 eV, a small sphere of it in water absorbs with its most prominent peak at 2.62 eV, where its cross-section for each volume is 29 μm² per μm³ and ε is −0.46 + 8.6i. By 5 eV that cross-section has risen further, to 40. The sphere's plasmon needs ε₁ near −3.5 and a small ε₂.", "From 4.50 eV to 4.56 eV, ε₁ is negative for one polarisation and positive for another. But to count as hyperbolic it has to be larger in size than ε₂ in both, and no such range is 0.05 eV wide. Within that stretch it comes nearest at 4.53 eV, where ε is −0.56 + 17i across c and 0.53 + 16i along c.", "The remaining notes are on the crystal's structure and ground state.", "The crystal lies 6 meV per atom above another structure of this formula, one built by analogy with a form of Sc₂Rh₃Cd, in space group P-3m1 too but with its atoms arranged differently."]}, "run_times": {"this_property": ["r²SCAN single point with independent-particle optics (12 atoms, 400 k-points, 192 bands, k·p interpolation between the k-points): 2.5 min on 4 vCPUs (AMD EPYC)."]}}